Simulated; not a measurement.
{"formula": "Cu2Al2Se3S", "space_group": "C2", "property": "lattice thermal conductivity", "of": {"temperature_K": 600}, "method": {"name": "the phonons' Boltzmann equation with three-phonon, four-phonon and isotope scattering, and wave-like tunnelling between branches, on forces from r²SCAN", "program": "The DFT code, phono3py 4.13 and FourPhonon 1.3, with our own scripts for the force constants", "known_error": "In our test of r²SCAN near 300 K on 7 crystals with such strongly damped phonons, it was typically a factor of 1.4 from the measured value, and mostly too low."}, "notes": ["Se and S are ordered here on sites with like surroundings, over which a real sample may mix them at random. The conductivity is the ordered model's. Scattering by disorder is left out, so the disordered alloy's may be several times lower, above all where it mixes unlike masses.", "The conductivity is a mean over directions, for the perfect lattice as it is at 0 K, whether or not that survives to this temperature.", "The force constants were fitted to the forces in 178 randomly displaced supercells, with Born charges found by perturbation theory with r²SCAN.", "The strongest bonds set the cubic forces' share, which says little of a loosely held atom.", "The carriers' medians are weighted by the heat that each mode carries, and that of the free path needn't be the product of the other two. These medians follow whichever modes still carry the heat, so more scattering can raise them.", "Branches are counted from the lowest at each wavevector.", "The phonons' mesh has 1,210 wavevectors, and a listed mode's share of the heat is that of all its equivalent wavevectors together. The modes nearest Γ also stand for the longer waves that the mesh misses, so their shares, and those of the lowest frequencies, depend on the mesh. The four-phonon rates are sampled at random, so the lifetime and share of a mode that is scattered mostly that way can be far off.", "Tunnelling between branches is in the conductivity, and is left out of the shares of the heat and of the medians.", "The grains' walls are taken to scatter every phonon. The values by axis within one grain have the bulk crystal's tunnelling.", "An element's sites are numbered in the order in which the structure lists them.", "Wavevectors q are in the reciprocal axes of the conventional cell.", "The remaining notes are on the crystal's structure and ground state.", "r²SCAN puts Cu's and Ag's filled d levels too high, so such a compound's gap is typically 0.6 to 1.1 eV too narrow, and can close."], "caution": "Some of these results are doubtful; see the notes after them.", "structure": {"cell": {"a": 12.183, "b": 5.52, "c": 5.516, "beta": 116.53}, "sites": [["Cu", "4c", 0.1179, 0, 0.8519], ["Al", "4c", 0.1227, 0.4793, 0.3787], ["Se", "2a", 0, 0.7332, 0], ["Se", "4c", 0.2502, 0.7341, 0.7502], ["S", "2b", 0, 0.2471, 0.5]], "relaxed_in": "r²SCAN", "starting_structure": "a calculated one from the Open Quantum Materials Database"}, "values": {"conductivity_W_per_m_K": 2.6, "conductivity_by_axis_W_per_m_K": {"a": 2.7, "b": 2.5, "c": 2.5}, "principal_conductivities_W_per_m_K": [2.5, 2.5, 2.7], "isotopically_pure_conductivity_W_per_m_K": 2.6, "conductivity_in_100_nm_grains_W_per_m_K": 1.5, "conductivity_by_axis_within_one_100_nm_grain_W_per_m_K": {"a": 1.6, "b": 1.5, "c": 1.4}, "frequency_below_which_heat_is_carried_in_100_nm_grains_cm-1": {"50%": 43, "90%": 98}, "percent_of_heat_by_the_lowest_three_branches_in_100_nm_grains": 85, "lattice_thermal_diffusivity_mm2_per_s": 1.3, "isochoric_heat_capacity_MJ_per_m3_K": 1.95, "heat_carriers": {"median_free_path_nm": 65, "median_speed_km_per_s": 2.6, "median_lifetime_ps": 25, "percent_of_heat_capacity_that_carries_half_the_heat": 0.35}, "frequency_below_which_heat_is_carried_cm-1": {"50%": 32, "90%": 60}, "percent_of_heat_by_frequency_cm-1": {"0 to 20": 23, "20 to 40": 39, "40 to 60": 28, "60 to 80": 3, "80 to 100": 2, "100 to 120": 1, "over 120": 4}, "percent_of_heat_by_branch": {"1": 43, "2": 33, "3": 16, "4": 1, "5": 1, "6": 1, "7 to 24": 6}, "modes_that_carry_the_most_heat": [{"branch": 1, "at": "q = (0, 0, 1/11)", "equivalent_wavevectors": 2, "frequency_cm-1": 15, "speed_km_per_s": 2.9, "lifetime_ps": 140, "percent_of_heat": 3.6}, {"branch": 1, "at": "q = (1/5, 0, −1/11)", "equivalent_wavevectors": 2, "frequency_cm-1": 14, "speed_km_per_s": 2.5, "lifetime_ps": 140, "percent_of_heat": 3.0}, {"branch": 3, "at": "q = (1/5, 0, 0)", "equivalent_wavevectors": 2, "frequency_cm-1": 29, "speed_km_per_s": 4.7, "lifetime_ps": 39, "percent_of_heat": 2.6}, {"branch": 2, "at": "q = (0, 1/11, 0)", "equivalent_wavevectors": 2, "frequency_cm-1": 17, "speed_km_per_s": 3.0, "lifetime_ps": 93, "percent_of_heat": 2.6}, {"branch": 2, "at": "q = (1/5, 0, 0)", "equivalent_wavevectors": 2, "frequency_cm-1": 19, "speed_km_per_s": 3.0, "lifetime_ps": 86, "percent_of_heat": 2.5}, {"branch": 2, "at": "q = (1/5, 1/11, −1/11)", "equivalent_wavevectors": 4, "frequency_cm-1": 22, "speed_km_per_s": 3.1, "lifetime_ps": 50, "percent_of_heat": 2.5}, {"branch": 3, "at": "q = (0, 0, 1/11)", "equivalent_wavevectors": 2, "frequency_cm-1": 31, "speed_km_per_s": 5.0, "lifetime_ps": 31, "percent_of_heat": 2.4}, {"branch": 3, "at": "q = (0, 1/11, 0)", "equivalent_wavevectors": 2, "frequency_cm-1": 26, "speed_km_per_s": 4.6, "lifetime_ps": 35, "percent_of_heat": 2.3}], "heat_capacity_weighted_anharmonic_linewidth_percent_of_frequency": 5.9, "that_linewidth_without_four_phonon_scattering_percent": 3.6, "cubic_forces_at_classical_thermal_displacements_percent_of_harmonic": 29, "four_phonon_percent_of_heat_carrying_phonons_scattering": 23, "tunnelling_percent_of_conductivity": 6}, "ground_state": {"method": "r²SCAN", "program": "dft", "energy_above_hull_meV_per_atom": 4, "magnetic_order": "none"}, "notes_on_the_results": {"notes": ["The direction of the lowest principal value lies along b.", "The conductivity would be 31% higher without four-phonon scattering, and 1% lower in the relaxation-time approximation.", "Our own correction for the longest sound waves, which phono3py's mesh samples poorly, gives 17% of the conductivity.", "Tunnelling isn't calculated again for the mean values without four-phonon scattering, with one isotope of each element and in grains, but is held at 0.16 W/(m K).", "By the fitted force constants, the lowest optical mode at Γ is 66 cm⁻¹, with 63% of its kinetic energy on Cu and 30% on Se (20% on Se2 and 10% on Se1); and the lowest mode of the waves that double the cell, at q = (1/2, 1/2, 1/2), is 56 cm⁻¹, with 57% of its kinetic energy on Cu and 41% on Se (25% on Se2 and 16% on Se1).", "At 600 K its phonons are strongly damped. Heat then also shifts their frequencies, which is left out, and can change the value by a third or more.", "A separate calculation of its harmonic spectrum, by frozen waves, found no imaginary mode at its own wavevectors."]}, "run_times": {"this_property": ["Drawing of randomly displaced supercells: 2 s on 4 vCPUs (AMD EPYC).", "r²SCAN single point, 76 runs: from 8 s (24 atoms, 32 k-points) to 27 s (40 atoms, 24 k-points) on 16 vCPUs (AMD EPYC), summing to 17 min.", "r²SCAN single point, 106 runs: from 15 s (24 atoms, 9 k-points) to 47 s (32 atoms, 12 k-points) on 4 vCPUs (AMD EPYC), summing to 50 min.", "r²SCAN DFPT permittivity and Born charges with their ground state (8 atoms, 96 k-points, further k-points of its own for the field's response): 49 s on 16 vCPUs (AMD EPYC).", "phono3py and FourPhonon, phonon Boltzmann transport with three-phonon scattering and randomly sampled four-phonon processes, after a fit of force constants to given forces (8 atoms, 1,210 three-phonon q-points): 3.9 min on 16 vCPUs (AMD EPYC).", "Together these used 9.2 vCPU-hours."]}}